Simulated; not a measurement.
{"formula": "CaAl12Si4O27", "space_group": "P-3", "property": "Raman spectrum", "method": {"name": "harmonic modes at Γ, from force constants, Born charges and Raman tensors by perturbation theory in r²SCAN, with Placzek's formula for a powder's areas at 532 nm and 300 K, off resonance", "program": "The DFT code, with our own scripts for the modes, their symmetries and their areas", "known_error": "In our tests on 40 insulators, half of 110 measured Raman lines were met within 1.4%, and nine in ten within 7%; the line of largest area was the one that is measured strongest in 8 of 10 crystals (whose spectra we took from memory), and no efficiency was set against a measured one."}, "notes": ["Strongest means of largest area. Widths aren't calculated, and a narrow line may stand taller.", "Only a few kinds of bond are examined in naming a mode's motion, so it may also stretch others.", "The remaining notes are on the crystal's structure and ground state.", "The measured crystal that matches it was made under high pressure, and may be only metastable at normal pressure.", "The gap in r²SCAN is typically 20 to 30% too narrow, by our tests."], "caution": "Some of these results are doubtful; see the notes after them.", "values": {"lines_allowed_by_symmetry": 42, "strongest_line_cm-1": 910, "strongest_line_percent_of_area": 12, "strongest_line_efficiency_1e-9_per_cm_per_sr": 3.7, "total_efficiency_1e-9_per_cm_per_sr": 30, "lines": [{"frequency_cm-1": 199, "symmetry": "Eg", "area_percent_of_strongest": 10, "kinetic_energy_and_motion": "Al 48%, O 44%"}, {"frequency_cm-1": 238, "symmetry": "Ag", "area_percent_of_strongest": 20, "kinetic_energy_and_motion": "O 65%, Al 29%"}, {"frequency_cm-1": 261, "symmetry": "Eg", "area_percent_of_strongest": 18, "kinetic_energy_and_motion": "Al 51%, O 43%"}, {"frequency_cm-1": 280, "symmetry": "Ag", "area_percent_of_strongest": 17, "kinetic_energy_and_motion": "Al 35%, O 33%, Si 32%"}, {"frequency_cm-1": 291, "symmetry": "Eg", "area_percent_of_strongest": 5, "kinetic_energy_and_motion": "Al 41%, O 36%, Si 23%"}, {"frequency_cm-1": 312, "symmetry": "Eg", "area_percent_of_strongest": 16, "kinetic_energy_and_motion": "Al 49%, O 44%"}, {"frequency_cm-1": 322, "symmetry": "Ag", "area_percent_of_strongest": 50, "kinetic_energy_and_motion": "Al 54%, O 43%"}, {"frequency_cm-1": 336, "symmetry": "Ag", "area_percent_of_strongest": 73, "kinetic_energy_and_motion": "O 41%, Si 38%, Al 21%"}, {"frequency_cm-1": 345, "symmetry": "Eg", "area_percent_of_strongest": 2, "kinetic_energy_and_motion": "O 55%, Al 37%"}, {"frequency_cm-1": 360, "symmetry": "Ag", "area_percent_of_strongest": "<1", "kinetic_energy_and_motion": "Al 54%, O 34%"}, {"frequency_cm-1": 366, "symmetry": "Eg", "area_percent_of_strongest": 5, "kinetic_energy_and_motion": "O 60%, Al 30%"}, {"frequency_cm-1": 374, "symmetry": "Ag", "area_percent_of_strongest": 8, "kinetic_energy_and_motion": "O 53%, Al 45%"}, {"frequency_cm-1": 379, "symmetry": "Eg", "area_percent_of_strongest": 2, "kinetic_energy_and_motion": "Al 62%, O 30%"}, {"frequency_cm-1": 400, "symmetry": "Eg", "area_percent_of_strongest": 3, "kinetic_energy_and_motion": "Al 44%, O 42%"}, {"frequency_cm-1": 407, "symmetry": "Ag", "area_percent_of_strongest": 37, "kinetic_energy_and_motion": "O 81%, Al 16%"}, {"frequency_cm-1": 423, "symmetry": "Eg", "area_percent_of_strongest": 9, "kinetic_energy_and_motion": "O 71%, Al 28%"}, {"frequency_cm-1": 465, "symmetry": "Eg", "area_percent_of_strongest": 17, "kinetic_energy_and_motion": "O 77%, Al 19%"}, {"frequency_cm-1": 467, "symmetry": "Ag", "area_percent_of_strongest": 8, "kinetic_energy_and_motion": "O 51%, Al 49%"}, {"frequency_cm-1": 475, "symmetry": "Ag", "area_percent_of_strongest": 19, "kinetic_energy_and_motion": "O 54%, Al 39%"}, {"frequency_cm-1": 492, "symmetry": "Eg", "area_percent_of_strongest": 14, "kinetic_energy_and_motion": "O 74%, Al 23%"}, {"frequency_cm-1": 495, "symmetry": "Ag", "area_percent_of_strongest": 18, "kinetic_energy_and_motion": "O 77%, Al 22%"}, {"frequency_cm-1": 518, "symmetry": "Eg", "area_percent_of_strongest": 17, "kinetic_energy_and_motion": "O 72%, Al 27%"}, {"frequency_cm-1": 518, "symmetry": "Ag", "area_percent_of_strongest": 3, "kinetic_energy_and_motion": "O 63%, Al 34%"}, {"frequency_cm-1": 537, "symmetry": "Eg", "area_percent_of_strongest": 16, "kinetic_energy_and_motion": "O 60%, Al 37%"}, {"frequency_cm-1": 562, "symmetry": "Eg", "area_percent_of_strongest": 6, "kinetic_energy_and_motion": "O 75%, Al 17%"}, {"frequency_cm-1": 570, "symmetry": "Ag", "area_percent_of_strongest": 19, "kinetic_energy_and_motion": "O 76%, Al 22%"}, {"frequency_cm-1": 600, "symmetry": "Ag", "area_percent_of_strongest": 3, "kinetic_energy_and_motion": "Al 49%, O 45%"}, {"frequency_cm-1": 602, "symmetry": "Ag", "area_percent_of_strongest": 2, "kinetic_energy_and_motion": "O 52%, Al 30%, Si 18%"}, {"frequency_cm-1": 614, "symmetry": "Eg", "area_percent_of_strongest": 9, "kinetic_energy_and_motion": "O 79%, Al 16%"}, {"frequency_cm-1": 634, "symmetry": "Eg", "area_percent_of_strongest": 6, "kinetic_energy_and_motion": "O 72%, Al 20%"}, {"frequency_cm-1": 655, "symmetry": "Ag", "area_percent_of_strongest": 12, "kinetic_energy_and_motion": "O 45%, Al 33%, Si 22%"}, {"frequency_cm-1": 673, "symmetry": "Eg", "area_percent_of_strongest": 13, "kinetic_energy_and_motion": "O 81%, Al 17%"}, {"frequency_cm-1": 675, "symmetry": "Ag", "area_percent_of_strongest": 23, "kinetic_energy_and_motion": "O 77%, Al 16%"}, {"frequency_cm-1": 717, "symmetry": "Eg", "area_percent_of_strongest": 9, "kinetic_energy_and_motion": "O 76%, Al 15%"}, {"frequency_cm-1": 728, "symmetry": "Ag", "area_percent_of_strongest": 8, "kinetic_energy_and_motion": "O 81%, Al 16%"}, {"frequency_cm-1": 799, "symmetry": "Ag", "area_percent_of_strongest": 32, "kinetic_energy_and_motion": "O 88%"}, {"frequency_cm-1": 810, "symmetry": "Eg", "area_percent_of_strongest": 21, "kinetic_energy_and_motion": "O 92%"}, {"frequency_cm-1": 819, "symmetry": "Eg", "area_percent_of_strongest": 16, "kinetic_energy_and_motion": "O 62%, Si 24%"}, {"frequency_cm-1": 835, "symmetry": "Ag", "area_percent_of_strongest": 50, "kinetic_energy_and_motion": "O 82%; stretches Si–O"}, {"frequency_cm-1": 910, "symmetry": "Ag", "area_percent_of_strongest": 100, "kinetic_energy_and_motion": "O 89%; stretches Si–O"}, {"frequency_cm-1": 946, "symmetry": "Ag", "area_percent_of_strongest": 70, "kinetic_energy_and_motion": "O 72%, Al 17%"}, {"frequency_cm-1": 955, "symmetry": "Eg", "area_percent_of_strongest": 32, "kinetic_energy_and_motion": "O 55%, Si 43%; stretches Si–O"}], "optical_modes_by_where_symmetry_allows_them": {"Raman": "21Ag + 21Eg", "infrared": "22Au + 22Eu"}, "mean_electronic_permittivity": 3.06}, "structure": {"cell": {"a": 7.232, "c": 8.61}, "sites": [["Ca", "1a", 0, 0, 0], ["Al", "6g", 0.0501, 0.2568, 0.3535], ["Al", "6g", 0.0859, 0.4532, 0.8652], ["Si", "2d", "1/3", "2/3", 0.1413], ["Si", "2d", "1/3", "2/3", 0.5535], ["O", "1b", 0, 0, 0.5], ["O", "2d", "1/3", "2/3", 0.7507], ["O", "6g", 0.045, 0.2252, 0.7587], ["O", "6g", 0.1039, 0.4918, 0.2383], ["O", "6g", 0.1551, 0.6984, 0.0008], ["O", "6g", 0.1648, 0.744, 0.5079]], "relaxed_in": "r²SCAN", "starting_structure": "a measured one from the Crystallography Open Database"}, "ground_state": {"method": "r²SCAN", "program": "dft", "energy_above_hull_meV_per_atom": 27, "magnetic_order": "none"}, "notes_on_the_results": {"notes": ["The line at 336 cm⁻¹ is 73% as strong as the strongest, so the calculation's error could make them change places.", "In the vibration at 910 cm⁻¹, with the largest move of an atom taken as 0.1 Å, the first-order changes of length include −0.05 to +0.10 Å for Si–O (1.62 to 1.86 Å long, and changing most at 1.62) and −0.08 to +0.03 Å for Al–O (1.78 to 2.12 Å long, and changing most at 1.90).", "For the three strongest lines, the sites with at least 15% of the kinetic energy are: O6 (62%) and O2 (15%) in the Ag line at 910 cm⁻¹; Si2 (21%), Al2 (18%) and Si1 (17%) in the Ag line at 336 cm⁻¹; O3 (27%), O6 (22%) and O4 (16%) in the Ag line at 946 cm⁻¹. An element's sites are numbered in the structure's order.", "A separate calculation of its harmonic spectrum, by frozen waves, found no imaginary mode at its own wavevectors."]}, "run_times": {"this_property": ["r²SCAN DFPT Γ-point phonons, permittivity and Born charges with their ground state (44 atoms, 24 k-points, further k-points of its own for the field's response): 73 s on 16 vCPUs (AMD EPYC).", "r²SCAN DFPT Raman tensors and χ⁽²⁾ with their ground state (44 atoms, 18 k-points, 3×3×3 k-mesh for the density and further k-points of its own for the field's response): 87 s on 16 vCPUs (AMD EPYC).", "Together these used 43 vCPU-minutes."]}}